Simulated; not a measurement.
{"formula": "FePdSb4", "space_group": "P2/m", "property": "orbital make-up of the electronic states", "method": {"name": "r²SCAN, with Löwdin's projections of the states", "program": "our DFT code", "known_error": "In our tests on 61 crystals, our DFT code and VASP agreed within 0.05 eV on a centre and 1 point on a share nine times in ten, but another choice of orbitals often changes a share by 10 to 60% of itself, and typically moves a centre by 0.1 eV, or by 0.3 for an early metal's d and 0.7 for a metal's p."}, "notes": ["Our DFT code projects the states on free atoms' orbitals, made orthogonal by Löwdin's method, and our own script averages over energy, so counts and shares are approximate.", "A shell's centre is the mean energy of the middle 80% of its filled states, over all its element's atoms, and its marks are the means around their 10% and 90% points. Its count includes its share of the bonds, so a formally empty shell has one too.", "Energies are from the Fermi level, and states are counted down to −12 eV, or −17 for Sb 5s and Sb 5p. A shell may have gaps between its marks, so its centre is a mean and needn't be a level. Weight in a distant band can pull a mark far out, and the centre too.", "Densities of states are of both spins, and are converged to about 5%, except beside narrow peaks and in dips. Those at the Fermi level are averaged over about 0.1 eV, so beside a steep edge they take in its tail.", "The rest of the states lies in shells that aren't named, such as most elements' outer s, or in no orbital, as between the atoms. Most metals' empty p shells aren't projected on, so their neighbours' counts and shares take in part of that weight.", "These states are calculated without spin–orbit coupling, which would split Sb 5p.", "The remaining notes are on the crystal's structure and ground state.", "r²SCAN puts the magnetic metals Cr, Fe and Co too low in energy beside many of their compounds, so one that has been made can seem unstable, most of all where that element is among its competing phases.", "r²SCAN can give a metal moments that are too large, or that the real one lacks, and can choose the wrong order."], "structure": {"cell": {"a": 5.642, "b": 3.571, "c": 6.568, "beta": 89.73}, "sites": [["Fe", "1a", 0, 0, 0], ["Pd", "1h", 0.5, 0.5, 0.5], ["Sb", "2m", 0.1854, 0, 0.6484], ["Sb", "2n", 0.294, 0.5, 0.1304]], "relaxed_in": "r²SCAN", "starting_structure": "a calculated one, made by putting other elements into a structure from the Materials Project or the Crystallography Open Database and relaxing it with the learned potential PET-OMat"}, "values": {"filled_shells": {"Fe 3d": {"electrons_per_atom": 7.0, "centre_eV": -2.05, "lower_mark_eV": -3.8, "upper_mark_eV": -0.6}, "Pd 4d": {"electrons_per_atom": 9.2, "centre_eV": -4.0, "lower_mark_eV": -5.5, "upper_mark_eV": -2.5}, "Sb 5s": {"electrons_per_atom": 1.7, "centre_eV": -9.49, "lower_mark_eV": -11.6, "upper_mark_eV": -4.8}, "Sb 5p": {"electrons_per_atom": 3.3, "centre_eV": -3.28, "lower_mark_eV": -6.9, "upper_mark_eV": -1.0}}, "states_at_the_fermi_level_per_eV_per_atom": 0.22, "mean_states_per_eV_per_atom_in_ranges_from_the_fermi_level": {"−1.5 to 0 eV": 0.57, "−0.3 to 0 eV": 0.25, "0 to 0.3 eV": 0.24, "0 to 1.5 eV": 0.52}, "shares_at_the_fermi_level_percent": {"Sb 5p": 47, "Fe 3d": 34, "Pd 4d": 7, "Sb 5s": 7, "the rest": 4}, "states_at_the_fermi_level_per_eV_per_atom_of_its_element": {"Fe 3d": 0.44, "Pd 4d": 0.097, "Sb 5s": 0.023, "Sb 5p": 0.16}}, "ground_state": {"method": "r²SCAN", "program": "our DFT code", "energy_above_hull_meV_per_atom": 35, "magnetic_order": "antiferromagnetic"}, "notes_on_the_results": {"notes": ["Within 1.5 eV of the Fermi level the density of states, per eV and atom and averaged over about 0.1 eV, is highest (0.81) at the lower end of that range. Within 1.5 eV of the Fermi level it is lowest (0.22) at the Fermi level."]}, "run_times": {"this_property": ["Our DFT code, r²SCAN single point with density of states (12 atoms, 210 k-points, 1,080-point k-mesh for the density of states, spin-polarised): 50 s on 16 vCPUs (AMD EPYC)."]}}